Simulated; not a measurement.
{"formula": "Ag2MgInF7", "space_group": "Imma", "property": "surface energy and band edges", "of": {"face": "(1 1 0)", "terminations": ["half a plane of F, with F at 0.47 Å and 2 F at 0.95 Å beneath it as cut", "half a plane of F, with F at 0.47 Å and 2 F at 0.95 Å beneath it as cut"]}, "method": {"name": "r²SCAN on a slab, with HSE06 for the band edges that are marked so", "program": "dft", "known_error": "In our tests on ten faces, ionisation energies were on average 0.4 eV off in HSE06 and 0.8 in r²SCAN, and up to 1.1 and 1.7 too low (MgO), and seven faces' affinities 0.3 and 0.4 eV off on average, and up to 0.9 and 1.2; the surface energy is untested."}, "notes": ["The band edges are the crystal's own, and leave out the face's states in the gap, which either side may hold.", "The cut leaves half of one plane on each side, and a face that ends in a whole plane can have very different values.", "The cut breaks 7.9 Ag–F (2.45 to 2.58 Å), 4.0 In–F (2.07 Å) and 2.0 Mg–F (1.93 Å) bonds per nm², for the two new faces together.", "The slab's two sides end in the same planes, but their atoms may lie differently, so its energy and stress are their means, and any pair of numbers has one for each.", "The slab is bare and stoichiometric. A learned potential (PET-OMat) chose its cut and starting positions, from which r²SCAN relaxed it, with its middle held. A reconstruction may have been missed.", "The remaining notes are on the crystal's structure and ground state.", "r²SCAN puts Cu's and Ag's filled d levels too high, so such a compound's gap is typically 1 to 2 eV too narrow, and can close."], "caution": "Some of these results are doubtful; see the notes after them.", "structure": {"cell": {"a": 7.466, "b": 10.582, "c": 7.803}, "sites": [["Ag", "4a", 0, 0, 0], ["Ag", "4c", 0.25, 0.25, 0.25], ["Mg", "4d", 0.25, 0.25, 0.75], ["In", "4b", 0, 0, 0.5], ["F", "4e", 0, 0.25, 0.8153], ["F", "8h", 0, 0.1012, 0.269], ["F", "16j", 0.2073, 0.1191, 0.5709]], "relaxed_in": "r²SCAN", "starting_structure": "a calculated one from the Materials Cloud three-dimensional crystals database, as copied in the data set Massive Atomic Diversity", "slab": {"atoms": 132, "thickness_A": 18.3, "surface_cell": {"a": 7.56, "b": 13.38, "gamma": 92.1}}}, "values": {"mean_surface_energy_J_per_m2": 0.54, "ionisation_energy_eV": [6.86, 6.84], "electron_affinity_eV": [4.99, 4.97], "ionisation_energy_hse06_eV": [7.98, 7.97], "electron_affinity_hse06_eV": [4.55, 4.53], "filled_surface_states_above_valence_top_eV": 0.29, "mean_tensile_surface_stress_averaged_over_directions_N_per_m": 1.1, "outer_atoms_move_out_from_slab_middle_A": [{"F": -0.46}, {"F": -0.18}]}, "ground_state": {"method": "r²SCAN", "program": "dft", "energy_above_hull_meV_per_atom": 9, "magnetic_order": "none"}, "notes_on_the_results": {"notes": ["Relaxing forms new In–F bonds of 2.03 Å in place of severed ones.", "It moves F atoms by up to 1.9 Å, so the values are of a face that has rearranged, and may no longer end as it was cut."]}, "run_times": {"this_property": ["The learned potential PET-OMat, first guess at the structure, which DFT may not use (22 atoms): 11 s on 4 vCPUs (AMD EPYC).", "The learned potential PET-OMat, screening and relaxations of candidate slabs, 3 runs (at most 128 atoms): from 3.2 min (1 face) to 12 min (12 faces) on 16 vCPUs (AMD EPYC), summing to 18 min.", "r²SCAN single point, 12 runs: from 13 s (44 atoms, 24 k-points) to 3.4 min (154 atoms, 9 k-points, cell with vacuum) on 16 vCPUs (AMD EPYC), summing to 14 min.", "r²SCAN single point, 3 runs: from 17 s (22 atoms, 36 k-points) to 34 s (22 atoms, 90 k-points) on 4 vCPUs (AMD EPYC), summing to 80 s.", "r²SCAN relaxation in a fixed cell, 6 runs (cell with vacuum): from 58 s (66 atoms, 9 k-points, 6 steps) to 4.5 min (132 atoms, 6 k-points, 9 steps) on 16 vCPUs (AMD EPYC), summing to 17 min.", "r²SCAN single point with band energies, 3 runs (cell with vacuum): from 73 s (66 atoms, 9 k-points, bands at 20 k-points) to 6.2 min (154 atoms, 9 k-points, bands at 15 k-points) on 16 vCPUs (AMD EPYC), summing to 11 min.", "r²SCAN single point with band energies (22 atoms, 3×3×3 k-mesh, bands at 1 k-point): 12 s on 4 vCPUs (AMD EPYC).", "HSE06 single point with band energies (22 atoms, 3×3×3 k-mesh, bands at 1 k-point): 27 s on 16 vCPUs (AMD EPYC).", "HSE06 single point, 3 runs (cell with vacuum): from 71 s (44 atoms, 4 k-points) to 2.6 min (110 atoms, 2 k-points) on 16 vCPUs (AMD EPYC), summing to 5.3 min.", "Together these used 18 vCPU-hours.", "These runs were for 3 cuts of its faces together."]}}